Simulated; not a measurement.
{"formula": "Cd5ZnO6", "space_group": "C2/m", "property": "orbital make-up of the electronic states", "method": {"name": "r²SCAN, with Löwdin's projections of the states", "program": "our DFT code", "known_error": "In our tests on 61 crystals, our DFT code and VASP agreed within 0.05 eV on a centre and 1 point on a share nine times in ten, but another choice of orbitals often changes a share by 10 to 60% of itself, and typically moves a centre by 0.1 eV, or by 0.3 for an early metal's d and 0.7 for a metal's p."}, "notes": ["Our DFT code projects the states on free atoms' orbitals, made orthogonal by Löwdin's method, and our own script averages over energy, so counts and shares are approximate.", "A shell's centre is the mean energy of the middle 80% of its filled states, over all its element's atoms, and its marks are the means around their 10% and 90% points. Its count includes its share of the bonds, so a formally empty shell has one too.", "What a shell has below the lowest energy that is counted, as in the 2s bands of N, O and F, is left out, so its count can be short.", "In our tests against measurement (in arXiv:1505.05245 and arXiv:2007.11150), r²SCAN put the d states of Zn and Cd 1.6 to 3.2 eV too high.", "Energies are from the valence-band top, and states are counted down to −12 eV, or −17 for Cd 4d and Zn 3d. A shell may have gaps between its marks, so its centre is a mean and needn't be a level. Weight in a distant band can pull a mark far out, and the centre too.", "The shares of the highest filled and the lowest empty state are means over any states that are degenerate with them. Those within 0.3 eV can differ, since a flatter band nearby can outweigh that state.", "The remaining notes are on the crystal's structure and ground state.", "The gap of an oxide of Zn, Cd, In or tetravalent Sn in r²SCAN is often half the real one."], "caution": "Some of these results are doubtful; see the notes after them.", "structure": {"cell": {"a": 5.679, "b": 9.861, "c": 5.672, "beta": 109.41}, "sites": [["Cd", "2a", 0, 0, 0], ["Cd", "4g", 0, 0.334, 0], ["Cd", "4h", 0, 0.1668, 0.5], ["Zn", "2d", 0, 0.5, 0.5], ["O", "4i", 0.2675, 0, 0.7306], ["O", "8j", 0.2413, 0.3411, 0.7446]], "relaxed_in": "r²SCAN", "starting_structure": "a calculated one from the Alexandria database"}, "values": {"filled_shells": {"Cd 4d": {"electrons_per_atom": 9.9, "centre_eV": -6.88, "lower_mark_eV": -7.5, "upper_mark_eV": -5.3}, "Zn 3d": {"electrons_per_atom": 10.0, "centre_eV": -4.77, "lower_mark_eV": -5.1, "upper_mark_eV": -3.1}, "O 2p": {"electrons_per_atom": 5.3, "centre_eV": -2.29, "lower_mark_eV": -5.9, "upper_mark_eV": -0.5}}, "shares_within_0.3_eV_of_the_valence_band_top_percent": {"O 2p": 85, "Cd 4d": 12, "Zn 3d": 2, "the rest": 2}, "shares_within_0.3_eV_of_the_conduction_band_bottom_percent": {"O 2p": 10, "the rest": 89}, "shares_of_the_highest_filled_state_percent": {"O 2p": 85, "Cd 4d": 12, "Zn 3d": 3, "the rest": 1}, "shares_of_the_lowest_empty_state_percent": {"O 2p": 2, "the rest": 98}}, "ground_state": {"method": "r²SCAN", "program": "our DFT code", "energy_above_hull_meV_per_atom": 43, "magnetic_order": "none"}, "notes_on_the_results": {"notes": ["The rest of the states lies in shells that aren't named, such as most elements' outer s, or in no orbital, as between the atoms. At the conduction-band bottom it is so large that the named shells are a poor description. Most metals' empty p shells aren't projected on, so their neighbours' counts and shares take in part of that weight."]}, "run_times": {"this_property": ["Our DFT code, r²SCAN single point with density of states (12 atoms, 6×6×6 k-mesh, 1,584-point k-mesh for the density of states): 27 s on 16 vCPUs (AMD EPYC)."]}}